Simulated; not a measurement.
{"series": "CHCOH* → CCOH* + H*, on the clean faces of conductors", "what_changes": "the face", "about": "These values are gathered from the members' own records, and the series may have further members that aren't given here. A pair of members is compared in the methods that have both. The methods disagree on it if two put it in opposite orders, each by more than any stated margin, and it's otherwise too close to tell if one is within that margin. Signs are counted likewise. A percentage is null where the mean size is within the margin. Agreement between methods doesn't show that they're right.", "quantities": [{"quantity": "the reaction's energy, in eV", "methods_and_checks": ["Plane-wave PAW DFT. rev-vdW-DF2 made the structures and vibrations, from starts that learned potentials proposed, and r²SCAN+rVV10, optB88-vdW and RPBE are single points on those structures. optB88-vdW is close kin to rev-vdW-DF2, so their agreement shows little, and RPBE has no dispersion, so it binds large fragments too weakly. A star marks what is adsorbed. Each fragment is alone in its cell on a clean face, where a film that grows is crowded and rough. Energies are electronic, with no zero-point energy unless they say so. Against 9 binding energies of H, O and small molecules on Ru, Rh and Ir, derived from measurements, the mean absolute error was 0.33 eV (29% of the mean size) in rev-vdW-DF2, 0.49 (43%) in r²SCAN+rVV10, 0.33 (29%) in optB88-vdW and 0.29 (25%) in RPBE. In rev-vdW-DF2, all of them were too strong. RPBE's error is mostly that of NH₃ and two alkanes, which it binds too weakly or not at all. In rev-vdW-DF2, 7 differences between them of over 0.2 eV (0.61 on average) were 25% off, and 100% had the right sign. So rev-vdW-DF2 missed our pass mark (0.2 eV and 25%, with differences under 50% off and 85% right in sign). Trends between faces are barely tested. No measured case had a halogen, a precursor or a large ligand, or was on Mo or a compound."], "members": [{"member": "Cu(111)", "rev-vdW-DF2": 0.85, "r²SCAN+rVV10": 0.81, "optB88-vdW": 0.84, "RPBE": 0.82}, {"member": "Ir(100)", "rev-vdW-DF2": 0.4, "r²SCAN+rVV10": 0.32, "optB88-vdW": 0.45, "RPBE": 0.43}, {"member": "Ir(211)", "rev-vdW-DF2": -0.2, "r²SCAN+rVV10": -0.22, "optB88-vdW": -0.13, "RPBE": -0.27}, {"member": "Rh(211)", "rev-vdW-DF2": -0.21, "r²SCAN+rVV10": -0.24, "optB88-vdW": -0.15, "RPBE": -0.29}, {"member": "Ru(0001)", "rev-vdW-DF2": 0.01, "r²SCAN+rVV10": -0.06, "optB88-vdW": 0.07, "RPBE": 0.06}, {"member": "Ru(10-11)", "rev-vdW-DF2": -0.17, "r²SCAN+rVV10": -0.29, "optB88-vdW": -0.04, "RPBE": -0.13}, {"member": "Ru(10-15)", "rev-vdW-DF2": -0.48, "r²SCAN+rVV10": -0.53, "optB88-vdW": -0.49, "RPBE": -0.51}, {"member": "RuAl(110)", "rev-vdW-DF2": 0.24, "r²SCAN+rVV10": 0.17, "optB88-vdW": 0.3, "RPBE": 0.14}, {"member": "η₂-CuAl(001)", "rev-vdW-DF2": 0.48, "r²SCAN+rVV10": 0.39, "optB88-vdW": 0.48, "RPBE": 0.85}], "agreement": {"margin": 0.05, "all methods but RPBE": {"on_each_member's_sign": {"agree": 7, "disagree": 1, "too_close_to_tell": 1}, "on_each_pair's_order": {"agree": 32, "disagree": 1, "too_close_to_tell": 3}}, "all methods": {"on_each_member's_sign": {"agree": 7, "disagree": 1, "too_close_to_tell": 1}, "on_each_pair's_order": {"agree": 31, "disagree": 1, "too_close_to_tell": 4}}, "r²SCAN+rVV10 against rev-vdW-DF2": {"on_each_member's_sign": {"agree": 8, "disagree": 0, "too_close_to_tell": 1}, "on_each_pair's_order": {"agree": 33, "disagree": 0, "too_close_to_tell": 3}, "mean_difference": -0.0633, "mean_absolute_difference_as_percent_of_the_mean_size": 18.7, "mean_absolute_difference_in_changes_between_members_as_percent_of_their_mean_size": 7.6}, "optB88-vdW against rev-vdW-DF2": {"on_each_member's_sign": {"agree": 7, "disagree": 0, "too_close_to_tell": 2}, "on_each_pair's_order": {"agree": 32, "disagree": 0, "too_close_to_tell": 4}, "mean_difference": 0.0456, "mean_absolute_difference_as_percent_of_the_mean_size": 14.8, "mean_absolute_difference_in_changes_between_members_as_percent_of_their_mean_size": 10.3}, "RPBE against rev-vdW-DF2": {"on_each_member's_sign": {"agree": 8, "disagree": 0, "too_close_to_tell": 1}, "on_each_pair's_order": {"agree": 32, "disagree": 0, "too_close_to_tell": 4}, "mean_difference": 0.02, "mean_absolute_difference_as_percent_of_the_mean_size": 26.3, "mean_absolute_difference_in_changes_between_members_as_percent_of_their_mean_size": 28.3}}}, {"quantity": "the barrier, as the rise from the reactants to the highest of them, the top and the products, in eV", "methods_and_checks": ["Plane-wave PAW DFT. rev-vdW-DF2 made the structures and vibrations, from starts that learned potentials proposed, and r²SCAN+rVV10, optB88-vdW and RPBE are single points on those structures. optB88-vdW is close kin to rev-vdW-DF2, so their agreement shows little, and RPBE has no dispersion, so it binds large fragments too weakly. A star marks what is adsorbed. Each fragment is alone in its cell on a clean face, where a film that grows is crowded and rough. Energies are electronic, with no zero-point energy unless they say so. Against 15 barriers of small molecules on Ru, Rh, Ir and NiAl, derived from measurements (three are those of functionals that match molecular beams, one of them RPBE), the mean absolute error was 0.41 eV (46% of the mean size) in rev-vdW-DF2, 0.50 (55%) in r²SCAN+rVV10, 0.35 (39%) in optB88-vdW and 0.16 (18%) in RPBE. On average rev-vdW-DF2 put the 7 from the gas 0.56 eV (77%) too low, the 5 splittings on the surface 0.29 eV (31%) too low and the 3 recombinations 0.28 eV (22%) too high. In rev-vdW-DF2, 29 differences between them of over 0.2 eV (0.87 on average) were 58% off, and 86% had the right sign. So rev-vdW-DF2 missed our pass mark (0.2 eV and 25%, with differences under 50% off and 85% right in sign). RPBE met it. Trends between faces are barely tested. No measured case had a halogen, a precursor or a large ligand, or was on Mo or a silicide."], "members": [{"member": "Cu(111)", "rev-vdW-DF2": 1.77, "r²SCAN+rVV10": 1.82, "optB88-vdW": 1.81, "RPBE": 1.82}, {"member": "Ir(100)", "rev-vdW-DF2": 1.11, "r²SCAN+rVV10": 1.11, "optB88-vdW": 1.16, "RPBE": 1.13}, {"member": "Ir(211)", "rev-vdW-DF2": 0.63, "r²SCAN+rVV10": 0.66, "optB88-vdW": 0.7, "RPBE": 0.57}, {"member": "Rh(211)", "rev-vdW-DF2": 0.36, "r²SCAN+rVV10": 0.38, "optB88-vdW": 0.43, "RPBE": 0.29}, {"member": "Ru(0001)", "rev-vdW-DF2": 0.74, "r²SCAN+rVV10": 0.73, "optB88-vdW": 0.8, "RPBE": 0.79}, {"member": "Ru(10-11)", "rev-vdW-DF2": 0.67, "r²SCAN+rVV10": 0.63, "optB88-vdW": 0.78, "RPBE": 0.7}, {"member": "Ru(10-15)", "rev-vdW-DF2": 0.19, "r²SCAN+rVV10": 0.19, "optB88-vdW": 0.21, "RPBE": 0.19}, {"member": "RuAl(110)", "rev-vdW-DF2": 0.93, "r²SCAN+rVV10": 0.97, "optB88-vdW": 0.99, "RPBE": 0.85}, {"member": "η₂-CuAl(001)", "rev-vdW-DF2": 1.54, "r²SCAN+rVV10": 1.4, "optB88-vdW": 1.64, "RPBE": 1.98}], "agreement": {"margin": 0.05, "all methods but RPBE": {"on_each_member's_sign": {"agree": 9, "disagree": 0}, "on_each_pair's_order": {"agree": 34, "disagree": 0, "too_close_to_tell": 2}}, "all methods": {"on_each_member's_sign": {"agree": 9, "disagree": 0}, "on_each_pair's_order": {"agree": 33, "disagree": 1, "too_close_to_tell": 2}}, "r²SCAN+rVV10 against rev-vdW-DF2": {"on_each_member's_sign": {"agree": 9, "disagree": 0}, "on_each_pair's_order": {"agree": 35, "disagree": 0, "too_close_to_tell": 1}, "mean_difference": -0.00556, "mean_absolute_difference_as_percent_of_the_mean_size": 4.2, "mean_absolute_difference_in_changes_between_members_as_percent_of_their_mean_size": 9.9}, "optB88-vdW against rev-vdW-DF2": {"on_each_member's_sign": {"agree": 9, "disagree": 0}, "on_each_pair's_order": {"agree": 34, "disagree": 0, "too_close_to_tell": 2}, "mean_difference": 0.0644, "mean_absolute_difference_as_percent_of_the_mean_size": 7.3, "mean_absolute_difference_in_changes_between_members_as_percent_of_their_mean_size": 5.3}, "RPBE against rev-vdW-DF2": {"on_each_member's_sign": {"agree": 9, "disagree": 0}, "on_each_pair's_order": {"agree": 34, "disagree": 1, "too_close_to_tell": 1}, "mean_difference": 0.0422, "mean_absolute_difference_as_percent_of_the_mean_size": 10.1, "mean_absolute_difference_in_changes_between_members_as_percent_of_their_mean_size": 24.3}}}]}